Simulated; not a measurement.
{"series": "On HfF₄(100), one Hf atom takes one Br after another", "what_changes": "their number", "about": "These values are gathered from the members' own records, and the series may have further members that aren't given here. A pair of members is compared in the methods that have both. The methods disagree on it if two put it in opposite orders, each by more than any stated margin, and it's otherwise too close to tell if one is within that margin. Signs are counted likewise. A percentage is null where the mean size is within the margin. Agreement between methods doesn't show that they're right.", "quantities": [{"quantity": "the energy to take up the last ligand from its acid, in eV", "methods_and_checks": ["A model of a step in thermal atomic layer etching. Materials and reagents are varied systematically, so this pair needn't be a known or workable etch. Each value is the energy of its equation's right side less the left, so a large positive one is a very unfavourable step. What isn't in square brackets is a gas. Each gas is the one written molecule, though some would condense or form dimers, as those of Al and Ga do strongly. Plane-wave PAW DFT, with no zero-point terms. Learned potentials proposed the structures, r²SCAN+rVV10 converged them, and any other method is a single point on those. RPBE has no dispersion term, so can put a state that dispersion binds, as it does a large adsorbed molecule, far too high. This sort missed our check against the temperatures at which chlorosilanes and TiCl₄ begin to etch fluoride powders, which tests only an order. Over 17 cases, the energy of an atom's whole removal from one flat face in r²SCAN+rVV10 put 28 of 38 like pairs (74%) in the measured order, where the mark was 75% and chance gives 50%. Those cases rest on seven slabs, and no other ligand or sort of surface was tested. With two or more ligands on the atom, one search alone can miss a far lower form. "], "members": [{"member": "1", "note": "[surface] + HBr → [Hf with 1 Br] + HF.", "r²SCAN+rVV10": 0.24, "HSE06-D3(BJ)": 0.12, "rev-vdW-DF2": 0.27, "RPBE": 0.4, "ωB97M-V": 0.23}, {"member": "2", "note": "[Hf with 1 Br] + HBr → [Hf with 2 Br] + HF. By a learned potential, the surface with 2 Br on its Hf atom and 2 F fewer is metastable by about 0.2 eV.", "r²SCAN+rVV10": 0.4, "HSE06-D3(BJ)": 0.26, "rev-vdW-DF2": 0.47, "RPBE": 0.76, "ωB97M-V": 0.33}, {"member": "3", "note": "[Hf with 2 Br] + HBr → [Hf with 3 Br] + HF. With 3 Br, a ligand is mainly bonded to a neighbouring Hf atom. By a learned potential, the surface with 3 Br on its Hf atom and 3 F fewer is metastable by about 0.6 eV.", "r²SCAN+rVV10": 0.66, "HSE06-D3(BJ)": 0.5, "rev-vdW-DF2": 0.67, "RPBE": 0.92, "ωB97M-V": 0.63}, {"member": "4", "note": "[Hf with 3 Br] + HBr → [Hf with 4 Br] + HF. With 3 Br, a ligand is mainly bonded to a neighbouring Hf atom. By a learned potential, the surface with 4 Br on its Hf atom and 4 F fewer is metastable by about 0.7 eV.", "r²SCAN+rVV10": 1.06, "HSE06-D3(BJ)": 0.89, "ωB97M-V": 1.05}]}, {"quantity": "the energy for the atom to leave with its ligands, in eV", "methods_and_checks": ["A model of a step in thermal atomic layer etching. Materials and reagents are varied systematically, so this pair needn't be a known or workable etch. Each value is the energy of its equation's right side less the left, so a large positive one is a very unfavourable step. What isn't in square brackets is a gas. Each gas is the one written molecule, though some would condense or form dimers, as those of Al and Ga do strongly. Plane-wave PAW DFT, with no zero-point terms. Learned potentials proposed the structures, r²SCAN+rVV10 converged them, and any other method is a single point on those. RPBE has no dispersion term, so can put a state that dispersion binds, as it does a large adsorbed molecule, far too high. This sort missed our check against the temperatures at which chlorosilanes and TiCl₄ begin to etch fluoride powders, which tests only an order. Over 17 cases, the energy of an atom's whole removal from one flat face in r²SCAN+rVV10 put 28 of 38 like pairs (74%) in the measured order, where the mark was 75% and chance gives 50%. Those cases rest on seven slabs, and no other ligand or sort of surface was tested. With two or more ligands on the atom, one search alone can miss a far lower form. "], "members": [{"member": "1", "note": "[Hf with 1 Br] → [vacancy] + HfF₃Br.", "r²SCAN+rVV10": 3.58, "HSE06-D3(BJ)": 3.21, "rev-vdW-DF2": 2.64, "RPBE": 0.62, "ωB97M-V": 3.63}, {"member": "2", "note": "[Hf with 2 Br] → [vacancy] + HfF₂Br₂. By a learned potential, the surface with 2 Br on its Hf atom and 2 F fewer is metastable by about 0.2 eV.", "r²SCAN+rVV10": 3.37, "HSE06-D3(BJ)": 3.06, "rev-vdW-DF2": 2.39, "RPBE": 0.09, "ωB97M-V": 3.49}, {"member": "3", "note": "[Hf with 3 Br] → [vacancy] + HfFBr₃. With 3 Br, a ligand is mainly bonded to a neighbouring Hf atom. By a learned potential, the surface with 3 Br on its Hf atom and 3 F fewer is metastable by about 0.6 eV.", "r²SCAN+rVV10": 2.91, "HSE06-D3(BJ)": 2.66, "rev-vdW-DF2": 1.94, "RPBE": -0.59, "ωB97M-V": 3.05}, {"member": "4", "note": "[Hf with 4 Br] → [vacancy] + HfBr₄. By a learned potential, the surface with 4 Br on its Hf atom and 4 F fewer is metastable by about 0.7 eV.", "r²SCAN+rVV10": 2.05, "HSE06-D3(BJ)": 1.85, "ωB97M-V": 2.2}]}, {"quantity": "the energy of the whole removal from this site, in eV", "methods_and_checks": ["A model of a step in thermal atomic layer etching. Materials and reagents are varied systematically, so this pair needn't be a known or workable etch. Each value is the energy of its equation's right side less the left, so a large positive one is a very unfavourable step. What isn't in square brackets is a gas. Each gas is the one written molecule, though some would condense or form dimers, as those of Al and Ga do strongly. Plane-wave PAW DFT, with no zero-point terms. Learned potentials proposed the structures, r²SCAN+rVV10 converged them, and any other method is a single point on those. RPBE has no dispersion term, so can put a state that dispersion binds, as it does a large adsorbed molecule, far too high. This sort missed our check against the temperatures at which chlorosilanes and TiCl₄ begin to etch fluoride powders, which tests only an order. Over 17 cases, the energy of an atom's whole removal from one flat face in r²SCAN+rVV10 put 28 of 38 like pairs (74%) in the measured order, where the mark was 75% and chance gives 50%. Those cases rest on seven slabs, and no other ligand or sort of surface was tested. With two or more ligands on the atom, one search alone can miss a far lower form. "], "members": [{"member": "1", "note": "[surface] + HBr → [vacancy] + HfF₃Br + HF.", "r²SCAN+rVV10": 3.82, "HSE06-D3(BJ)": 3.33, "rev-vdW-DF2": 2.91, "ωB97M-V": 3.86}, {"member": "2", "note": "[surface] + 2 HBr → [vacancy] + HfF₂Br₂ + 2 HF.", "r²SCAN+rVV10": 4.01, "HSE06-D3(BJ)": 3.44, "rev-vdW-DF2": 3.13, "RPBE": 1.25, "ωB97M-V": 4.05}, {"member": "3", "note": "[surface] + 3 HBr → [vacancy] + HfFBr₃ + 3 HF.", "r²SCAN+rVV10": 4.2, "HSE06-D3(BJ)": 3.55, "rev-vdW-DF2": 3.35, "RPBE": 1.49, "ωB97M-V": 4.25}, {"member": "4", "note": "[surface] + 4 HBr → [vacancy] + HfBr₄ + 4 HF.", "r²SCAN+rVV10": 4.4, "HSE06-D3(BJ)": 3.64, "rev-vdW-DF2": 3.56, "RPBE": 1.74, "ωB97M-V": 4.45}]}, {"quantity": "the energy of the whole removal from the bulk crystal, in eV", "methods_and_checks": ["A model of a step in thermal atomic layer etching. Materials and reagents are varied systematically, so this pair needn't be a known or workable etch. Each value is the energy of its equation's right side less the left, so a large positive one is a very unfavourable step. What isn't in square brackets is a gas. Each gas is the one written molecule, though some would condense or form dimers, as those of Al and Ga do strongly. Plane-wave PAW DFT, with no zero-point terms. Learned potentials proposed the structures, r²SCAN+rVV10 converged them, and any other method is a single point on those. RPBE has no dispersion term, so can put a state that dispersion binds, as it does a large adsorbed molecule, far too high. This sort missed our check against the temperatures at which chlorosilanes and TiCl₄ begin to etch fluoride powders, which tests only an order. Over 17 cases, the energy of an atom's whole removal from one flat face in r²SCAN+rVV10 put 28 of 38 like pairs (74%) in the measured order, where the mark was 75% and chance gives 50%. Those cases rest on seven slabs, and no other ligand or sort of surface was tested. With two or more ligands on the atom, one search alone can miss a far lower form. "], "members": [{"member": "1", "note": "[Hf's share of the crystal] + HBr → HfF₃Br + HF.", "r²SCAN+rVV10": 2.9, "HSE06-D3(BJ)": 2.49, "rev-vdW-DF2": 2.19, "RPBE": 0.7, "ωB97M-V": 2.95}, {"member": "2", "note": "[Hf's share of the crystal] + 2 HBr → HfF₂Br₂ + 2 HF.", "r²SCAN+rVV10": 3.09, "HSE06-D3(BJ)": 2.6, "rev-vdW-DF2": 2.42, "RPBE": 0.93, "ωB97M-V": 3.14}, {"member": "3", "note": "[Hf's share of the crystal] + 3 HBr → HfFBr₃ + 3 HF.", "r²SCAN+rVV10": 3.28, "HSE06-D3(BJ)": 2.7, "rev-vdW-DF2": 2.64, "RPBE": 1.17, "ωB97M-V": 3.34}, {"member": "4", "note": "[Hf's share of the crystal] + 4 HBr → HfBr₄ + 4 HF.", "r²SCAN+rVV10": 3.48, "HSE06-D3(BJ)": 2.79, "rev-vdW-DF2": 2.85, "RPBE": 1.42, "ωB97M-V": 3.54}], "agreement": {"margin": 0.03, "all methods but RPBE": {"on_each_member's_sign": {"agree": 4, "disagree": 0}, "on_each_pair's_order": {"agree": 6, "disagree": 0}}, "all methods": {"on_each_member's_sign": {"agree": 4, "disagree": 0}, "on_each_pair's_order": {"agree": 6, "disagree": 0}}, "HSE06-D3(BJ) against r²SCAN+rVV10": {"on_each_member's_sign": {"agree": 4, "disagree": 0}, "on_each_pair's_order": {"agree": 6, "disagree": 0}, "mean_difference": -0.542, "mean_absolute_difference_as_percent_of_the_mean_size": 17.0, "mean_absolute_difference_in_changes_between_members_as_percent_of_their_mean_size": 48.2}, "rev-vdW-DF2 against r²SCAN+rVV10": {"on_each_member's_sign": {"agree": 4, "disagree": 0}, "on_each_pair's_order": {"agree": 6, "disagree": 0}, "mean_difference": -0.662, "mean_absolute_difference_as_percent_of_the_mean_size": 20.8, "mean_absolute_difference_in_changes_between_members_as_percent_of_their_mean_size": 14.0}, "ωB97M-V against r²SCAN+rVV10": {"on_each_member's_sign": {"agree": 4, "disagree": 0}, "on_each_pair's_order": {"agree": 6, "disagree": 0}, "mean_difference": 0.055, "mean_absolute_difference_as_percent_of_the_mean_size": 1.7, "mean_absolute_difference_in_changes_between_members_as_percent_of_their_mean_size": 2.1}, "RPBE against r²SCAN+rVV10": {"on_each_member's_sign": {"agree": 4, "disagree": 0}, "on_each_pair's_order": {"agree": 6, "disagree": 0}, "mean_difference": -2.13, "mean_absolute_difference_as_percent_of_the_mean_size": 66.9, "mean_absolute_difference_in_changes_between_members_as_percent_of_their_mean_size": 24.4}}}, {"quantity": "the energy to take up the last ligand from another reagent, in eV", "methods_and_checks": ["A model of a step in thermal atomic layer etching. Materials and reagents are varied systematically, so this pair needn't be a known or workable etch. Each value is the energy of its equation's right side less the left, so a large positive one is a very unfavourable step. What isn't in square brackets is a gas. Each gas is the one written molecule, though some would condense or form dimers, as those of Al and Ga do strongly. Plane-wave PAW DFT, with no zero-point terms. Learned potentials proposed the structures, r²SCAN+rVV10 converged them, and any other method is a single point on those. RPBE has no dispersion term, so can put a state that dispersion binds, as it does a large adsorbed molecule, far too high. This sort missed our check against the temperatures at which chlorosilanes and TiCl₄ begin to etch fluoride powders, which tests only an order. Over 17 cases, the energy of an atom's whole removal from one flat face in r²SCAN+rVV10 put 28 of 38 like pairs (74%) in the measured order, where the mark was 75% and chance gives 50%. Those cases rest on seven slabs, and no other ligand or sort of surface was tested. With two or more ligands on the atom, one search alone can miss a far lower form. "], "members": [{"member": "1", "note": "[surface] + SiBr₄ → [Hf with 1 Br] + SiFBr₃.", "r²SCAN+rVV10": -0.31, "HSE06-D3(BJ)": -0.28, "rev-vdW-DF2": -0.21, "RPBE": -0.06, "ωB97M-V": -0.3}, {"member": "2", "note": "[Hf with 1 Br] + SiBr₄ → [Hf with 2 Br] + SiFBr₃. By a learned potential, the surface with 2 Br on its Hf atom and 2 F fewer is metastable by about 0.2 eV.", "r²SCAN+rVV10": -0.15, "HSE06-D3(BJ)": -0.14, "rev-vdW-DF2": -0.01, "RPBE": 0.3, "ωB97M-V": -0.2}, {"member": "3", "note": "[Hf with 2 Br] + SiBr₄ → [Hf with 3 Br] + SiFBr₃. With 3 Br, a ligand is mainly bonded to a neighbouring Hf atom. By a learned potential, the surface with 3 Br on its Hf atom and 3 F fewer is metastable by about 0.6 eV.", "r²SCAN+rVV10": 0.11, "HSE06-D3(BJ)": 0.1, "rev-vdW-DF2": 0.19, "RPBE": 0.47, "ωB97M-V": 0.1}, {"member": "4", "note": "[Hf with 3 Br] + SiBr₄ → [Hf with 4 Br] + SiFBr₃. With 3 Br, a ligand is mainly bonded to a neighbouring Hf atom. By a learned potential, the surface with 4 Br on its Hf atom and 4 F fewer is metastable by about 0.7 eV.", "r²SCAN+rVV10": 0.51, "RPBE": 0.8, "ωB97M-V": 0.51}]}, {"quantity": "the energy of the whole removal from this site by that reagent, in eV", "methods_and_checks": ["A model of a step in thermal atomic layer etching. Materials and reagents are varied systematically, so this pair needn't be a known or workable etch. Each value is the energy of its equation's right side less the left, so a large positive one is a very unfavourable step. What isn't in square brackets is a gas. Each gas is the one written molecule, though some would condense or form dimers, as those of Al and Ga do strongly. Plane-wave PAW DFT, with no zero-point terms. Learned potentials proposed the structures, r²SCAN+rVV10 converged them, and any other method is a single point on those. RPBE has no dispersion term, so can put a state that dispersion binds, as it does a large adsorbed molecule, far too high. This sort missed our check against the temperatures at which chlorosilanes and TiCl₄ begin to etch fluoride powders, which tests only an order. Over 17 cases, the energy of an atom's whole removal from one flat face in r²SCAN+rVV10 put 28 of 38 like pairs (74%) in the measured order, where the mark was 75% and chance gives 50%. Those cases rest on seven slabs, and no other ligand or sort of surface was tested. With two or more ligands on the atom, one search alone can miss a far lower form. "], "members": [{"member": "1", "note": "[surface] + SiBr₄ → [vacancy] + HfF₃Br + SiFBr₃.", "r²SCAN+rVV10": 3.27, "HSE06-D3(BJ)": 2.93, "rev-vdW-DF2": 2.43, "RPBE": 0.56, "ωB97M-V": 3.33}, {"member": "2", "note": "[surface] + 2 SiBr₄ → [vacancy] + HfF₂Br₂ + 2 SiFBr₃.", "r²SCAN+rVV10": 2.91, "HSE06-D3(BJ)": 2.64, "rev-vdW-DF2": 2.17, "RPBE": 0.34, "ωB97M-V": 2.98}, {"member": "3", "note": "[surface] + 3 SiBr₄ → [vacancy] + HfFBr₃ + 3 SiFBr₃.", "r²SCAN+rVV10": 2.56, "HSE06-D3(BJ)": 2.33, "rev-vdW-DF2": 1.91, "RPBE": 0.12, "ωB97M-V": 2.65}, {"member": "4", "note": "[surface] + 4 SiBr₄ → [vacancy] + HfBr₄ + 4 SiFBr₃.", "r²SCAN+rVV10": 2.21, "HSE06-D3(BJ)": 2.02, "rev-vdW-DF2": 1.64, "RPBE": -0.09, "ωB97M-V": 2.31}], "agreement": {"margin": 0.03, "all methods but RPBE": {"on_each_member's_sign": {"agree": 4, "disagree": 0}, "on_each_pair's_order": {"agree": 6, "disagree": 0}}, "all methods": {"on_each_member's_sign": {"agree": 3, "disagree": 1}, "on_each_pair's_order": {"agree": 6, "disagree": 0}}, "HSE06-D3(BJ) against r²SCAN+rVV10": {"on_each_member's_sign": {"agree": 4, "disagree": 0}, "on_each_pair's_order": {"agree": 6, "disagree": 0}, "mean_difference": -0.257, "mean_absolute_difference_as_percent_of_the_mean_size": 9.4, "mean_absolute_difference_in_changes_between_members_as_percent_of_their_mean_size": 13.9}, "rev-vdW-DF2 against r²SCAN+rVV10": {"on_each_member's_sign": {"agree": 4, "disagree": 0}, "on_each_pair's_order": {"agree": 6, "disagree": 0}, "mean_difference": -0.7, "mean_absolute_difference_as_percent_of_the_mean_size": 25.6, "mean_absolute_difference_in_changes_between_members_as_percent_of_their_mean_size": 25.5}, "ωB97M-V against r²SCAN+rVV10": {"on_each_member's_sign": {"agree": 4, "disagree": 0}, "on_each_pair's_order": {"agree": 6, "disagree": 0}, "mean_difference": 0.08, "mean_absolute_difference_as_percent_of_the_mean_size": 2.9, "mean_absolute_difference_in_changes_between_members_as_percent_of_their_mean_size": 4.0}, "RPBE against r²SCAN+rVV10": {"on_each_member's_sign": {"agree": 3, "disagree": 1}, "on_each_pair's_order": {"agree": 6, "disagree": 0}, "mean_difference": -2.5, "mean_absolute_difference_as_percent_of_the_mean_size": 91.5, "mean_absolute_difference_in_changes_between_members_as_percent_of_their_mean_size": 38.5}}}]}